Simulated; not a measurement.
{"formula": "C8H14CaN4O8S2", "space_group": "P-1", "property": "orbital make-up of the electronic states", "method": {"name": "r²SCAN+rVV10, with Löwdin's projections of the states", "program": "our DFT code", "known_error": "In our tests on 61 crystals, our DFT code and VASP agreed within 0.05 eV on a centre and 1 point on a share nine times in ten, but another choice of orbitals often changes a share by 10 to 60% of itself, and typically moves a centre by 0.1 eV, or by 0.3 for an early metal's d and 0.7 for a metal's p."}, "notes": ["Our DFT code projects the states on free atoms' orbitals, made orthogonal by Löwdin's method, and our own script averages over energy, so counts and shares are approximate.", "A shell's centre is the mean energy of the middle 80% of its filled states, over all its element's atoms, and its marks are the means around their 10% and 90% points. Its count includes its share of the bonds, so a formally empty shell has one too.", "Energies are from the valence-band top, and states are counted down to −12 eV. A shell may have gaps between its marks, so its centre is a mean and needn't be a level. Weight in a distant band can pull a mark far out, and the centre too.", "The shares of the highest filled and the lowest empty state are means over any states that are degenerate with them. Those within 0.3 eV can differ, since a flatter band nearby can outweigh that state.", "The rest of the states lies in shells that aren't named, such as most elements' outer s, or in no orbital, as between the atoms. Most metals' empty p shells aren't projected on, so their neighbours' counts and shares take in part of that weight.", "The empty d shell of Ca is projected on for the shares, and not for the counts.", "The d shell of Ca is wide enough to take in part of the neighbours' states, so its weight in the filled states can be too high.", "The remaining notes are on the crystal's structure and ground state.", "In a crystal of molecules, the gap in r²SCAN+rVV10 was typically 35 to 45% narrower than by G₀W₀ in our tests."], "caution": "Some of these results are doubtful; see the notes after them.", "values": {"filled_shells": {"C 2p": {"electrons_per_atom": 2.3, "centre_eV": -6.0, "lower_mark_eV": -10.5, "upper_mark_eV": -1.1}, "O 2p": {"electrons_per_atom": 4.9, "centre_eV": -4.17, "lower_mark_eV": -8.1, "upper_mark_eV": -1.5}, "N 2p": {"electrons_per_atom": 3.7, "centre_eV": -6.78, "lower_mark_eV": -11.5, "upper_mark_eV": -1.7}, "H 1s": {"electrons_per_atom": 0.4, "centre_eV": -7.46, "lower_mark_eV": -10.1, "upper_mark_eV": -4.7}, "S 3p": {"electrons_per_atom": 4.4, "centre_eV": -1.63, "lower_mark_eV": -5.3, "upper_mark_eV": -0.3}}, "shares_within_0.3_eV_of_the_valence_band_top_percent": {"C 2p": 44, "S 3p": 25, "O 2p": 22, "N 2p": 7, "the rest": 2}, "shares_within_0.3_eV_of_the_conduction_band_bottom_percent": {"C 2p": 57, "N 2p": 18, "S 3p": 12, "O 2p": 4, "H 1s": 2, "the rest": 8}, "shares_of_the_highest_filled_state_percent": {"C 2p": 41, "S 3p": 30, "O 2p": 21, "N 2p": 6, "the rest": 1}, "shares_of_the_lowest_empty_state_percent": {"C 2p": 55, "N 2p": 18, "S 3p": 12, "O 2p": 4, "H 1s": 1, "the rest": 9}}, "structure": {"cell": {"a": 8.229, "b": 8.974, "c": 10.433, "alpha": 77.25, "beta": 85.99, "gamma": 71.57}, "sites": [["Ca", "2i", 0.0485, 0.2425, 0.2915], ["C", "2i", 0.2603, 0.444, 0.9917], ["C", "2i", 0.315, 0.5001, 0.8651], ["C", "2i", 0.3628, 0.3061, 0.0733], ["C", "2i", 0.3578, 0.1703, 0.6885], ["C", "2i", 0.3885, 0.9151, 0.4415], ["C", "2i", 0.4025, 0.3453, 0.4845], ["C", "2i", 0.4137, 0.7126, 0.0937], ["C", "2i", 0.4434, 0.7711, 0.5336], ["O", "2i", 0.0353, 0.1767, 0.0851], ["O", "2i", 0.0353, 0.514, 0.288], ["O", "2i", 0.067, 0.9753, 0.6544], ["O", "2i", 0.0713, 0.7225, 0.4967], ["O", "2i", 0.2304, 0.614, 0.7792], ["O", "2i", 0.252, 0.0299, 0.4459], ["O", "2i", 0.3243, 0.2375, 0.1852], ["O", "2i", 0.3413, 0.4808, 0.4093], ["N", "2i", 0.3078, 0.308, 0.597], ["N", "2i", 0.4742, 0.7646, 0.9747], ["N", "2i", 0.4821, 0.4191, 0.8303], ["N", "2i", 0.4934, 0.9373, 0.3335], ["H", "2i", -0.016, 0.6155, 0.227], ["H", "2i", 0.0605, 0.8079, 0.9717], ["H", "2i", 0.0539, 0.819, 0.4272], ["H", "2i", 0.1191, 1.0004, 0.7247], ["H", "2i", 0.1142, 0.0712, 0.0786], ["H", "2i", 0.1404, 0.5232, 0.3193], ["H", "2i", 0.1438, 0.9868, 0.577], ["H", "2i", 0.1331, 0.5036, 0.0232], ["H", "2i", 0.1757, 0.6447, 0.4732], ["H", "2i", 0.1919, 0.3886, 0.6107], ["H", "2i", 0.3654, 0.7456, 0.6183], ["H", "2i", 0.3999, 0.8714, 0.9203], ["H", "2i", 0.4492, 0.0457, 0.2672], ["H", "2i", 0.471, 0.5382, 0.2598], ["S", "2i", 0.2171, 0.8061, 0.1471], ["S", "2i", 0.2415, 0.1371, 0.826]], "relaxed_in": "r²SCAN+rVV10", "starting_structure": "a measured one from the Crystallography Open Database"}, "ground_state": {"method": "r²SCAN+rVV10", "program": "our DFT code", "energy_above_hull_meV_per_atom": 95, "magnetic_order": "none"}, "notes_on_the_results": {"notes": ["What a shell has below the lowest energy that is counted, as in the 2s bands of N, O and F, is left out, so its count can be short. That limit may run through a band here, so the marks and centres of C 2p, N 2p and H 1s may depend on it.", "The remaining notes are on the crystal's structure and ground state.", "Its volume ends 5% smaller than in the measured structure from which it began. The calculation leaves out thermal and zero-point expansion."]}, "run_times": {"this_property": ["Our DFT code, r²SCAN+rVV10 single point with density of states, 2 runs (74 atoms, 36 k-points, 294-point k-mesh for the density of states): 5.5 to 6.7 min each on 16 vCPUs (Intel Xeon).", "Of these, the runs added for the analysis of the shells (methods run: r²SCAN+rVV10) used 1.8 vCPU-hours.", "Of these, the runs added for the analysis of the band edges (methods run: r²SCAN+rVV10) used 88 vCPU-minutes.", "A calculation may also rest on runs that weren't added for it."]}}